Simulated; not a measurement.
{"formula": "KMnF3", "space_group": "Pnma", "property": "electric field gradients and quadrupole couplings", "method": {"name": "r²SCAN+U (U = 1.7 eV on Mn)", "program": "dft", "known_error": "In our tests on 74 crystals, none a known magnet or with a U, 83 quadrupole couplings lay typically 10% from the measured ones, but small ones can be far off, and in four salts with nearly degenerate d orbitals Fe's Mössbauer splittings were mostly 1.6 to 3 times too large."}, "notes": ["The gradients are for atoms at rest. Vzz is the tensor's principal value of largest size. A coupling is the size of eQVzz/h, for the isotope's tabulated quadrupole moment Q (Stone, IAEA, INDC(NDS)-0833, 2021). A site's number counts its element's sites in the structure's order.", "The gradients are those of the magnetic state, whose order, uneven filling of the orbitals or slight distortion can give a site a gradient or an asymmetry that the structure's symmetry forbids. Where it makes a site's atoms differ, the largest is given. An NQR line leaves out the hyperfine field of that order, which would split it.", "The remaining notes are on the crystal's structure and ground state.", "In our tests on five chlorides and bromides, the gap in r²SCAN with a U was up to 1.5 eV too narrow. We have tested no fluoride, whose gap may be several eV too narrow.", "r²SCAN+U can choose the wrong magnetic order, or give one to a crystal that really has none."], "caution": "Some of these results are doubtful; see the notes after them.", "values": {"sites": {"K": {"Vzz_1e21_V_per_m2": -0.79, "asymmetry": 0.94, "isotope": "39K", "quadrupole_coupling_size_MHz": 1.15, "highest_NQR_line_MHz": 0.654}, "Mn": {"Vzz_1e21_V_per_m2": 0.172, "asymmetry": 0.8, "Vzz_axis": "at 41° to its shortest bond (to F)", "isotope": "55Mn", "quadrupole_coupling_size_MHz": 1.37, "highest_NQR_line_MHz": 0.375}, "F1": {"Vzz_1e21_V_per_m2": 5.87, "asymmetry": 0.02}, "F2": {"Vzz_1e21_V_per_m2": 5.86, "asymmetry": 0.02}}}, "structure": {"cell": {"a": 5.906, "b": 8.368, "c": 5.929}, "sites": [["K", "4c", 0.0136, 0.25, 0.4979], ["Mn", "4a", 0, 0, 0], ["F", "4c", 0.4954, 0.25, 0.5436], ["F", "8d", 0.2277, 0.5224, 0.7277]], "relaxed_in": "r²SCAN+U (U = 1.7 eV on Mn)", "starting_structure": "a calculated one from the Materials Project"}, "ground_state": {"method": "r²SCAN+U", "program": "dft", "energy_above_hull_meV_per_atom": 0, "magnetic_order": "antiferromagnetic"}, "notes_on_the_results": {"notes": ["By Löwdin's projections, Mn's d orbitals hold 5.21 electrons, and dxy + dx²−y² − (dxz + dyz)/2 − dz² is 0.00, with z along the axis of Vzz. These counts move charge from anions to cations, so they compare only between sites with like neighbours, and to about 0.03 electron. A positive imbalance makes Vzz more positive, but uneven p orbitals, which aren't counted, often outweigh it.", "Where the asymmetry is near 1, Vzz's sign and axis say little."]}, "run_times": {"this_property": ["r²SCAN+U single point with electric field gradients (20 atoms, 150 k-points, spin-polarised): 27 s on 16 vCPUs (AMD EPYC).", "r²SCAN+U single point (20 atoms, 150 k-points, spin-polarised): 43 s on 16 vCPUs (AMD EPYC).", "Together these used 19 vCPU-minutes."]}}